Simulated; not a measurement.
{"formula": "NaSr3UO6", "space_group": "R-3c", "property": "magnetic ground state among collinear orders", "method": {"name": "r²SCAN+U (U = 1 eV on uranium)", "program": "dft", "known_error": "On oxides and halides of Ce and uranium we have tested it on only two measured magnets, which are too few to give its error."}, "notes": ["The moments are spins alone, and a site's is that within a sphere whose radius is about 0.4 of its atom's shortest bond.", "The values with spin–orbit coupling rest on a further run, with no atom moved and the spins started along c. All the others leave it out. A small change in an actinide's spin doesn't show that the coupling matters little.", "The moments on uranium are the spins alone, without the orbital moment, which opposes the spin and is usually as large or larger. The real moments on uranium, and their order, may be quite different, or they may vanish.", "In our tests on UO₂, CeO₂ and CeF₃, the gap in r²SCAN+U was about 1 to 3 eV too narrow (against the measured gaps in Chen and Kaltsoyannis, J. Phys. Chem. C 126, 11426, 2022; Lukens et al., Chemical Science, 2023; and Itoh et al., Journal of Luminescence, 2009).", "With spin–orbit coupling a gap in r²SCAN+U is usually too narrow, so it needn't be nearer the real one than the gap without."], "caution": "Some of these results are doubtful; see the notes after them.", "values": {"magnetic_order": "ferromagnetic", "kind_of_order_is_decided_in_this_method": false, "net_moment_μB_per_formula_unit": 1.0, "magnetisation_T": 0.066, "site_moments_μB": {"U": 0.89}, "with_spin_orbit": {"sizes_of_spin_moments_μB": {"U": 0.84}, "net_spin_moment_μB_per_formula_unit": 0.95}, "without_it_on_the_same_k_points": {"sizes_of_spin_moments_μB": {"U": 0.89}, "net_spin_moment_μB_per_formula_unit": 1.0}, "list_of_orders": [{"order": "spins opposed in half of the U–U pairs at 5.91 Å, half at 6.18 Å and all at 7.06 Å", "energy_meV_per_magnetic_atom": -0.2}, {"order": "spins opposed in all of the U–U pairs at 5.91 Å, 1/3 at 6.18 Å and 2/3 at 7.06 Å", "energy_meV_per_magnetic_atom": -0.1}, {"order": "spins opposed in none of the U–U pairs at 5.91 Å, 2/3 at 6.18 Å and 2/3 at 7.06 Å", "energy_meV_per_magnetic_atom": -0.1}, {"order": "spins opposed in half of the U–U pairs at 5.91 Å, half at 6.18 Å and 1/3 at 7.06 Å", "energy_meV_per_magnetic_atom": -0.1}, {"order": "parallel spins", "energy_meV_per_magnetic_atom": 0}]}, "structure": {"cell": {"a": 10.142, "c": 11.822}, "sites": [["Na", "6a", 0, 0, 0.25], ["Sr", "18e", 0.3433, 0, 0.25], ["U", "6b", 0, 0, 0], ["O", "36f", 0.0343, 0.1897, 0.3969]], "relaxed_in": "r²SCAN+U (U = 1 eV on uranium)", "starting_structure": "a guess, made by putting other elements into another crystal's structure, and relaxing or resizing it with learned potentials"}, "ground_state": {"method": "r²SCAN+U", "program": "dft", "energy_above_hull_meV_per_atom": 0}, "notes_on_the_results": {"notes": ["By their coarse meshes of k-points, the list's energies can be several meV off.", "The lowest orders that were compared lie within 1 meV per magnetic atom of each other, so in this method the crystal would order only below about 10 K, if at all, unless other pairs of spins couple more strongly.", "The magnetic order is undecided, since the lowest states are too close to rank with confidence. One of them has opposed spins and no net moment, and the values are for another.", "No state is clearly lower than this one, of those found from seven collinear starts. The list's distances and energies, per U, are from rougher runs with fewer k-points, on the structure relaxed from parallel spins. With the two compared states relaxed and with the full k-points, the lowest of them lies 0.1 meV per U below this state, which is too little to count. The gap depends on the order: in r²SCAN+U and on the same k-points, another state, with opposed spins and no net moment, has a gap that is 0.11 eV wider. The list leaves out further states, from −0.1 up.", "The electrons with a U may settle in several states, and this is the lowest that a search found in this cell."]}}